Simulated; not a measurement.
{"formula": "GaSiAsS", "space_group": "P3m1", "property": "lattice thermal conductivity", "of": {"temperature_K": 300}, "method": {"name": "the phonons' Boltzmann equation with three-phonon, four-phonon and isotope scattering, and wave-like tunnelling between branches, on forces from r²SCAN+rVV10", "program": "The DFT code, phono3py 4.13 and FourPhonon 1.3, with our own scripts for the force constants", "known_error": "In our test of r²SCAN+rVV10 near 300 K on 14 crystals of layers or chains, and none of molecules, it was typically a factor of 1.4 from the measured value, and mostly too high."}, "notes": ["The conductivity is a mean over directions, for the perfect lattice as it is at 0 K, whether or not that survives to this temperature.", "The force constants were fitted to the forces in 150 randomly displaced supercells, with Born charges found by perturbation theory with r²SCAN.", "Across weak bonds the value is the least sure: in three layered crystals, other random supercells moved it by 11 to 24%, and the ratio of the best direction to the worst by up to 37%.", "The strongest bonds set the cubic forces' share, which says little of a loosely held atom.", "The carriers' medians are weighted by the heat that each mode carries, and that of the free path needn't be the product of the other two. These medians follow whichever modes still carry the heat, so more scattering can raise them.", "The carriers' speed along a direction is only its part that way, and the figures that name no direction are of the mean.", "Branches are counted from the lowest at each wavevector.", "The phonons' mesh has 3,969 wavevectors, and a listed mode's share of the heat is that of all its equivalent wavevectors together. The modes nearest Γ also stand for the longer waves that the mesh misses, so their shares, and those of the lowest frequencies, depend on the mesh.", "The grains' walls are taken to scatter every phonon. The values by axis within one grain include tunnelling.", "The crystal is taken as perfectly ordered, and any mixing of its elements on one kind of site, as in a solid solution, would usually lower the conductivity, and greatly if their masses differ widely.", "Wavevectors q are in the reciprocal axes of the conventional cell.", "The remaining notes are on the crystal's structure and ground state.", "The gap in r²SCAN+rVV10 is typically 20 to 30% too narrow, by our tests."], "caution": "Some of these results are doubtful; see the notes after them.", "structure": {"cell": {"a": 3.645, "c": 7.796}, "sites": [["Ga", "1a", 0, 0, 0], ["Si", "1a", 0, 0, 0.306], ["As", "1b", "1/3", "2/3", 0.4453], ["S", "1c", "2/3", "1/3", 0.8679]], "relaxed_in": "r²SCAN+rVV10", "starting_structure": "a calculated one from the Alexandria database"}, "values": {"conductivity_W_per_m_K": 31, "conductivity_by_axis_W_per_m_K": {"a": 46, "b": 46, "c": 2.6}, "isotopically_pure_conductivity_W_per_m_K": 33, "conductivity_in_100_nm_grains_W_per_m_K": 13, "conductivity_by_axis_within_one_100_nm_grain_W_per_m_K": {"a": 19, "b": 19, "c": 1.0}, "frequency_below_which_heat_is_carried_in_100_nm_grains_cm-1": {"50%": 90, "90%": 140}, "percent_of_heat_by_the_lowest_three_branches_in_100_nm_grains": 60, "lattice_thermal_diffusivity_mm2_per_s": 19, "isochoric_heat_capacity_MJ_per_m3_K": 1.63, "heat_carriers": {"median_free_path_nm": 130, "median_speed_km_per_s": 2.6, "median_lifetime_ps": 40, "percent_of_heat_capacity_that_carries_half_the_heat": 3.4}, "heat_carriers_along_the_best_direction": {"median_speed_km_per_s": 2.3, "median_lifetime_ps": 40, "percent_of_heat_capacity_that_carries_half_the_heat": 2.3}, "heat_carriers_along_the_worst_direction": {"median_speed_km_per_s": 1.2, "median_lifetime_ps": 85, "percent_of_heat_capacity_that_carries_half_the_heat": 0.17}, "frequency_below_which_heat_is_carried_cm-1": {"50%": 72, "90%": 131}, "percent_of_heat_by_frequency_cm-1": {"0 to 20": 5, "20 to 40": 19, "40 to 60": 15, "60 to 80": 17, "80 to 100": 17, "100 to 120": 10, "120 to 140": 12, "140 to 160": 3, "over 160": 2}, "percent_of_heat_by_branch": {"1": 18, "2": 25, "3": 27, "4": 15, "5": 13, "6": 1, "7 to 12": 1}, "modes_that_carry_the_most_heat": [{"branch": 3, "at": "q = (1/21, 0, 0)", "equivalent_wavevectors": 6, "frequency_cm-1": 29, "speed_km_per_s": 5.7, "lifetime_ps": 210, "percent_of_heat": 3.1}, {"branch": 3, "at": "q = (1/21, 0, 1/9)", "equivalent_wavevectors": 6, "frequency_cm-1": 30, "speed_km_per_s": 5.4, "lifetime_ps": 260, "percent_of_heat": 3.0}, {"branch": 2, "at": "q = (0, 1/21, 1/9)", "equivalent_wavevectors": 6, "frequency_cm-1": 18, "speed_km_per_s": 3.2, "lifetime_ps": 350, "percent_of_heat": 1.4}, {"branch": 2, "at": "q = (1/21, 0, 0)", "equivalent_wavevectors": 6, "frequency_cm-1": 18, "speed_km_per_s": 3.5, "lifetime_ps": 230, "percent_of_heat": 1.3}, {"branch": 3, "at": "q = (0, 1/21, 1/9)", "equivalent_wavevectors": 6, "frequency_cm-1": 31, "speed_km_per_s": 5.5, "lifetime_ps": 110, "percent_of_heat": 1.3}, {"branch": 2, "at": "q = (1/21, 1/21, 1/9)", "equivalent_wavevectors": 12, "frequency_cm-1": 32, "speed_km_per_s": 3.6, "lifetime_ps": 100, "percent_of_heat": 0.9}, {"branch": 3, "at": "q = (2/21, 0, 1/9)", "equivalent_wavevectors": 6, "frequency_cm-1": 56, "speed_km_per_s": 5.1, "lifetime_ps": 110, "percent_of_heat": 0.8}, {"branch": 3, "at": "q = (2/21, 0, 0)", "equivalent_wavevectors": 6, "frequency_cm-1": 57, "speed_km_per_s": 5.2, "lifetime_ps": 93, "percent_of_heat": 0.8}], "heat_capacity_weighted_anharmonic_linewidth_percent_of_frequency": 0.51, "cubic_forces_at_classical_thermal_displacements_percent_of_harmonic": 16, "four_phonon_percent_of_heat_carrying_phonons_scattering": 10, "tunnelling_percent_of_conductivity": 0}, "ground_state": {"method": "r²SCAN+rVV10", "program": "dft", "energy_above_hull_meV_per_atom": 82, "magnetic_order": "none"}, "notes_on_the_results": {"notes": ["The conductivity would be 13% higher without four-phonon scattering, and 12% lower in the relaxation-time approximation.", "Our own correction for the longest sound waves, which phono3py's mesh samples poorly, gives 5% of the conductivity.", "By the fitted force constants, the lowest optical mode at Γ is 75 cm⁻¹, moving the atoms mostly perpendicular to c, with 38% of its kinetic energy on As, 37% on Ga, 14% on S and 12% on Si; and the lowest mode of the waves that double the cell, at A, is 20 cm⁻¹, moving the atoms mostly perpendicular to c, with 36% of its kinetic energy on As, 35% on Ga, 15% on S and 14% on Si. Under 40 cm⁻¹ the fit can be off by tens of cm⁻¹, and can hide a weak instability. A mode can be low because its atoms are heavy, so these shares needn't show which atom is held most loosely.", "A separate calculation of its harmonic spectrum, by frozen waves, found no imaginary mode at its own wavevectors."]}, "run_times": {"this_property": ["Drawing of randomly displaced supercells: 2 s on 4 vCPUs (AMD EPYC).", "r²SCAN+rVV10 single point, 48 runs: from 5 s (32 atoms, 2×2×2 k-mesh) to 30 s (32 atoms, 36 k-points) on 16 vCPUs, summing to 6.9 min.", "r²SCAN+rVV10 single point, 106 runs: from 10 s (16 atoms, 20 k-points) to 36 s (28 atoms, 10 k-points) on 4 vCPUs (Intel Xeon), summing to 40 min.", "r²SCAN DFPT permittivity and Born charges with their ground state (4 atoms, 243 k-points, further k-points of its own for the field's response): 64 s on 4 vCPUs (Intel Xeon).", "phono3py and FourPhonon, phonon Boltzmann transport with three-phonon scattering and randomly sampled four-phonon processes, after a fit of force constants to given forces (4 atoms, 3,969 three-phonon q-points): 5.5 min on 16 vCPUs (AMD EPYC).", "Together these used 6.0 vCPU-hours."]}}